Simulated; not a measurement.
{"formula": "PrPt", "space_group": "Pnma", "property": "a structure, formation energy and energy above competing phases from up to four learned potentials", "method": {"name": "a look by learned potentials, starting from the crystal as relaxed in r²SCAN", "program": "UPET 0.3.1; MACE 0.3.16; ASE 3.30", "run_in": "the learned potential PET-OMat", "as_run": ["Learned potentials relaxed the crystal again, with its symmetry kept, so the structure and all values here come from their relaxations and not from DFT's. They give no moments and no gap. This is PET-OMat's structure."], "in_general": "Up to four learned potentials, and not DFT, relax the crystal, its elements and its likeliest competing phases: PET-MAD 1.6 and PET-OMATPES, which learned r²SCAN, and PET-OMat and MACE-MPA-0, which learned PBE. The first that suits it gives the values. None has dispersion or tells magnetic orders apart. For nine in ten dense, nonmagnetic crystals, volume was within 1% of r²SCAN's, and energy above competing phases within 25 meV per atom. ASE relaxes each structure, and our own scripts compare their energies. A gas is taken as a solid, with a fixed correction to r²SCAN's gas in the potentials that learned that functional.", "caveats": ["PET-OMat learned PBE, so this tool's usual accuracy against r²SCAN doesn't hold here. In our tests its volumes were typically 2% larger than r²SCAN's, and its formation energies up to 0.3 eV per atom higher, though most of that cancelled in the energy above competing phases.", "Our PAW files hold the 4f electrons of Pr in the core, as those of a trivalent ion, so its 4f moments and levels are left out unless a method treats that shell by name."]}, "notes": ["potential | learned from | space group | volume (Å³ per atom) | formation energy (eV per atom) | height above the lowest mixture (meV per atom) | height above the formula's lowest other listed structure (meV per atom)", "PET-MAD is left out, since it didn't learn Pr soundly. PET-OMATPES is left out, since it learned Pr with 4f in the valence, where our DFT holds it in the core.", "PET-OMat learned PBE, so this tool's usual accuracy against r²SCAN doesn't hold here. In our tests its volumes were typically 2% larger than r²SCAN's, and its formation energies up to 0.3 eV per atom higher, though most of that cancelled in the energy above competing phases.", "Fixed settings of the potentials' relaxations of a crystal and its competing phases, unless a run says otherwise: BFGS moves the atoms and the cell together, in steps of up to 0.15 Å, until the forces are under 0.003 eV/Å or ten energies in a row lie within 0.04 meV per atom. It stops after 300 steps, or fewer in a cell of over 20 atoms, and has then settled only if its energy moved by under 2 meV per atom in the last fifth of those steps."], "values": {"volume_in_a_learned_potential_at_its_own_relaxed_structure_in_Å³_per_atom": 24.83, "formation_energy_in_a_learned_potential_at_its_own_relaxed_structures_in_eV_per_atom": -1.095, "energy_above_competing_phases_in_a_learned_potential_at_its_own_relaxed_structures_in_meV_per_atom": 5}, "structure": {"cell": {"a": 7.441, "b": 4.602, "c": 5.754}, "sites": [["Pr", "4c", 0.1828, 0.25, 0.1389], ["Pt", "4c", 0.0444, 0.25, 0.652]], "relaxed_in": "r²SCAN", "starting_structure": "a calculated one from the Materials Project"}, "notes_on_the_results": {"notes": ["Learned potentials relaxed the crystal again, with its symmetry kept, so the structure and all values here come from their relaxations and not from DFT's. They give no moments and no gap. This is PET-OMat's structure.", "Relaxed PrPt: space group Pnma, 8 atoms in the primitive cell, 24.83 Å³ per atom, 11.24 g/cm³", "{\"group\": \"Pnma\", \"cell\": {\"a\": 7.421, \"b\": 4.619, \"c\": 5.794}, \"sites\": [[\"Pr\", \"4c\", 0.1816, 0.25, 0.1399], [\"Pt\", \"4c\", 0.0433, 0.25, 0.6526]]}", "Neighbours: Pr has 7 Pt at 3.00 to 3.17 Å and 8 Pr (4 at 3.84, 2 at 3.90 and 2 at 3.92 Å). Pt has 2 Pt at 2.98 Å and 7 Pr at 3.00 to 3.17 Å.", "PET-OMat | PBE | Pnma | 24.83 | −1.095 | −73 | 5", "MACE-MPA-0 | PBE | Pnma | 24.88 | −1.118 | −77 | 6", "Each potential's energies are on its own scale. It relaxed the elements too, and the listed phases that were likeliest to compete: 6 compounds of other formulas and one other structure of this formula. In PET-OMat the energy above these competing phases is 5 meV per atom, which is the height above the lowest other listed structure.", "In each potential, the lowest mixture is 55% Pr₅Pt₆ (from Alexandria, space group Cmmm) and 45% Pr₅Pt₄ (structure by analogy, space group Pnma), by atoms. In each potential, the formula's lowest other listed structure is PrPt (from the Materials Project, space group Cmcm).", "Relaxing the crystal took 10 steps in PET-OMat and 13 steps in MACE-MPA-0."]}, "run_times": {"this_calculation": ["The learned potentials MACE-MPA-0 and PET-OMat, relaxation in each, 11 runs: from 9 s (4 atoms) to 41 s (36 atoms) on 4 vCPUs (AMD EPYC), summing to 3.2 min.", "The learned potentials MACE-MPA-0, PET-MAD, PET-OMat and PET-OMATPES, relaxation in each (1 atom): 28 s on 4 vCPUs (AMD EPYC).", "Together these used 15 vCPU-minutes."]}}